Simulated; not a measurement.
{"formula": "Cs2PtCl4", "space_group": "P4/mmm", "property": "Seebeck coefficient against doping and temperature", "of": {"carriers": "electrons"}, "method": {"name": "Boltzmann equation at a constant relaxation time, on HSE06's bands with spin–orbit coupling, as our own script fitted them to its levels and r²SCAN's", "program": "The DFT code and BoltzTraP2 26.3.1", "known_error": "In our only tests with gaps over 1 eV in r²SCAN, on three oxides and TiCoSb, whose gaps reach 2.2 eV, it fell short of all 14 measured coefficients, typically by a third."}, "notes": ["BoltzTraP2 interpolated the bands from 83 k-points that symmetry leaves distinct, and misses further points near the edges by about 1 meV.", "Each mass is that of one parabolic band with as many electrons and the same conductivity or Seebeck coefficient.", "While one sign of carrier conducts, the coefficient depends on how the relaxation time changes with energy, and not on its length. The second set of values has scattering in proportion to the density of states, which in doped crystals missed measurements by more, nearly always falling short, and sometimes had the wrong sign.", "The highest power factor is sought among the dopings of 10¹⁷ to 10²¹ per cm³ that give the coefficient the carriers' own sign, and leave the Fermi level within 0.5 eV of the gap.", "Doping only moves the Fermi level in the static crystal's bands, which is crude at 10²¹ per cm³. Phonon drag and polarons are left out, and whether the crystal can be so doped or so heated isn't calculated.", "The remaining notes are on the crystal's structure and ground state.", "In our tests on compounds of Rh, Ir, Pd, Pt or Au with oxygen or a halogen, the gap in r²SCAN+rVV10 was typically 30 to 50% narrower than HSE06's, which may itself be too wide.", "With spin–orbit coupling a gap in r²SCAN+rVV10 is usually too narrow, so it needn't be nearer the real one than the gap without."], "caution": "Some of these results are doubtful; see the notes after them.", "structure": {"cell": {"a": 7.274, "c": 4.703}, "sites": [["Cs", "2e", 0, 0.5, 0.5], ["Pt", "1a", 0, 0, 0], ["Cl", "4j", 0.2251, 0.2251, 0]], "relaxed_in": "r²SCAN+rVV10", "starting_structure": "a calculated one from the Materials Project"}, "values": {"net_doping_per_cm3": [1e+18, 1e+19, 1e+20, 1e+21], "seebeck_coefficient_microvolt_per_K": {"300 K": [-581, -384, -196, -46], "600 K": [-660, -462, -266, -83], "900 K": [-697, -498, -300, -106]}, "seebeck_coefficient_with_scattering_by_density_of_states_microvolt_per_K": {"300 K": [-522, -326, -151, -36], "600 K": [-622, -424, -233, -63], "900 K": [-666, -468, -272, -82]}, "seebeck_coefficient_by_axis_microvolt_per_K": {"a": {"300 K": [-582, -385, -197, -46], "600 K": [-661, -463, -267, -83], "900 K": [-697, -499, -301, -106]}, "c": {"300 K": [-524, -326, -132, 8], "600 K": [-585, -387, -189, -7], "900 K": [-620, -422, -223, -29]}}, "conductivity_over_relaxation_time_1e18_per_ohm_m_s": {"300 K": [0.026, 0.25, 2.5, 21], "600 K": [0.023, 0.23, 2.3, 20], "900 K": [0.021, 0.21, 2.1, 18]}, "conductivity_over_relaxation_time_by_axis_1e18_per_ohm_m_s": {"a": {"300 K": [0.038, 0.38, 3.7, 32], "600 K": [0.035, 0.35, 3.4, 30], "900 K": [0.032, 0.32, 3.1, 27]}, "c": {"300 K": [0.0015, 0.015, 0.12, 0.26], "600 K": [0.00079, 0.0078, 0.069, 0.24], "900 K": [0.0005, 0.005, 0.045, 0.2]}}, "fermi_level_above_the_conduction_band_bottom_eV": {"300 K": [-0.11, -0.05, 0.02, 0.18], "600 K": [-0.27, -0.15, -0.03, 0.17], "900 K": [-0.46, -0.28, -0.1, 0.15]}, "conductivity_mass_in_electron_masses": {"300 K": [1.1, 1.1, 1.1, 1.3], "600 K": [1.2, 1.2, 1.2, 1.4], "900 K": [1.3, 1.3, 1.3, 1.6]}, "seebeck_mass_in_electron_masses": {"300 K": [2.0, 2.0, 2.0, 1.5], "600 K": [1.8, 1.8, 1.8, 1.4], "900 K": [1.6, 1.6, 1.6, 1.3]}, "highest_power_factor_over_relaxation_time_1e10_W_per_m_K2_s": {"300 K": 10, "600 K": 21, "900 K": 27}, "doping_at_that_power_factor_per_cm3": {"300 K": 2e+20, "600 K": 3e+20, "900 K": 4e+20}, "seebeck_coefficient_at_that_power_factor_microvolt_per_K": {"300 K": -148, "600 K": -168, "900 K": -180}, "gap_of_these_bands_eV": 3.32}, "ground_state": {"method": "r²SCAN+rVV10", "program": "dft", "energy_above_hull_meV_per_atom": 45, "magnetic_order": "none"}, "notes_on_the_results": {"notes": ["The bands are r²SCAN's, corrected by a fit to HSE06's own levels at 41 k-points. Near the edges the fit misses a point that is left out of it by about 1 meV, on average.", "The bands have a gap of 3.32 eV, against a gap of 2.08 eV in r²SCAN with spin–orbit coupling.", "Within 0.3 eV of their bottom, the conduction bands have minima at M (one valley). Valleys with a barrier of under 15 meV between them count as one.", "The values without an axis are for grains of all orientations side by side. It can conduct under 5% as well along c as it does at best, so the coefficient there is of little use.", "The remaining notes are on the crystal's structure and ground state.", "The crystal's relaxation began in space group Cmcm with 14 atoms in the primitive cell, and ended within 0.03 Å of the higher symmetry of space group P4/mmm."]}, "run_times": {"this_property": ["r²SCAN single point, 2 runs (7 atoms): 8 s (48 k-points) and 9 s (144 k-points) on 4 vCPUs (AMD EPYC).", "r²SCAN single point with band energies, 2 runs (7 atoms, 48 k-points): 6 s (bands at 3 k-points) and 10 s (bands at 33 k-points) on 4 vCPUs (AMD EPYC).", "r²SCAN+SOC single point with band energies, 3 runs (7 atoms, 48 k-points): from 17 s (bands at 65 k-points) to 21 s (bands at 20 k-points) on 16 vCPUs (Intel Xeon), summing to 59 s.", "r²SCAN+SOC single point with band energies (7 atoms, 48 k-points, bands at 9 k-points): 27 s on 4 vCPUs (Intel Xeon).", "Gaussian-process model of a hybrid's correction to the bands, 3 runs: 1 s each on 4 vCPUs (AMD EPYC), summing to 3 s.", "HSE06+SOC single point with band energies, 2 runs (7 atoms, 36 k-points, light settings): 90 s (bands at 18 k-points) and 97 s (bands at 14 k-points) on 16 vCPUs (Intel Xeon).", "BoltzTraP2, band interpolation and Boltzmann transport (7 atoms, 5 bands, 83 irreducible k-points): 3 s on 4 vCPUs (AMD EPYC).", "BoltzTraP2, band interpolation and search for valleys (7 atoms, 5 bands, 83 irreducible k-points): 2 s on 4 vCPUs (AMD EPYC).", "Together these used 70 vCPU-minutes."]}}